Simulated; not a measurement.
{"formula": "PdSe2", "space_group": "R-3m", "property": "orbital make-up of the electronic states", "method": {"name": "r²SCAN+rVV10, with Löwdin's projections of the states", "program": "our DFT code", "known_error": "In our tests on 61 crystals, our DFT code and VASP agreed within 0.05 eV on a centre and 1 point on a share nine times in ten, but another choice of orbitals often changes a share by 10 to 60% of itself, and typically moves a centre by 0.1 eV, or by 0.3 for an early metal's d and 0.7 for a metal's p."}, "notes": ["Our DFT code projects the states on free atoms' orbitals, made orthogonal by Löwdin's method, and our own script averages over energy, so counts and shares are approximate.", "A shell's centre is the mean energy of the middle 80% of its filled states, over all its element's atoms, and its marks are the means around their 10% and 90% points. Its count includes its share of the bonds, so a formally empty shell has one too.", "Energies are from the Fermi level, and states are counted down to −12 eV, or −17 for Se 4p. A shell may have gaps between its marks, so its centre is a mean and needn't be a level. Weight in a distant band can pull a mark far out, and the centre too.", "Densities of states are of both spins, and are converged to about 5%, except beside narrow peaks and in dips. Those at the Fermi level are averaged over about 0.1 eV, so beside a steep edge they take in its tail.", "The rest of the states lies in shells that aren't named, such as most elements' outer s, or in no orbital, as between the atoms. Most metals' empty p shells aren't projected on, so their neighbours' counts and shares take in part of that weight.", "These states are calculated without spin–orbit coupling, which would split Se 4p."], "structure": {"cell": {"a": 3.71, "c": 31.655}, "sites": [["Pd", "3a", 0, 0, 0], ["Pd", "3b", 0, 0, 0.5], ["Se", "6c", 0, 0, 0.1252], ["Se", "6c", 0, 0, 0.2917]], "relaxed_in": "r²SCAN+rVV10", "starting_structure": "a calculated one from the Alexandria database"}, "values": {"filled_shells": {"Pd 4d": {"electrons_per_atom": 8.7, "centre_eV": -4.21, "lower_mark_eV": -5.8, "upper_mark_eV": -2.3}, "Se 4p": {"electrons_per_atom": 4.3, "centre_eV": -3.48, "lower_mark_eV": -6.0, "upper_mark_eV": -1.1}}, "states_at_the_fermi_level_per_eV_per_atom": 0.33, "mean_states_per_eV_per_atom_in_ranges_from_the_fermi_level": {"−1.5 to 0 eV": 0.38, "−0.3 to 0 eV": 0.18, "0 to 0.3 eV": 0.47, "0 to 1.5 eV": 0.75}, "shares_at_the_fermi_level_percent": {"Se 4p": 67, "Pd 4d": 27, "the rest": 6}, "states_at_the_fermi_level_per_eV_per_atom_of_its_element": {"Pd 4d": 0.26, "Se 4p": 0.33}}, "ground_state": {"method": "r²SCAN+rVV10", "program": "our DFT code", "energy_above_hull_meV_per_atom": 19, "magnetic_order": "none"}, "notes_on_the_results": {"notes": ["Within 1.5 eV of the Fermi level the density of states, per eV and atom and averaged over about 0.1 eV, is highest (1.17) at +1.25 eV. Within 1.5 eV of the Fermi level it is lowest (0.14) at −0.20 eV.", "The remaining notes are on the crystal's structure and ground state.", "The crystal's relaxation began in space group C2/m with 6 atoms in the primitive cell, and ended within 0.03 Å of the higher symmetry of space group R-3m.", "The crystal lies 19 meV per atom above another structure of this formula, one built by analogy with a form of PtSe₂, in space group P-3m1.", "Another structure of this formula, a measured one (COD 1539273) in space group Pbca, lies 11 meV per atom below the crystal."]}, "run_times": {"this_property": ["Our DFT code, r²SCAN+rVV10 single point with density of states (6 atoms, 11×11×11 k-mesh, 21×21×21 k-mesh for the density of states): 55 s on 16 vCPUs (AMD EPYC)."]}}